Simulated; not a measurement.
{"step": "Rh(acac)3* → Rh(CH3C(O)CHC(CH2)O)(acac)2* + H*", "covered_by": "CH3*, 4 in the cell, or 2.5 a nm²", "abbreviations": {"acac": "acetylacetonate, C5H7O2"}, "face": "Rh(111)", "about": "Part of a network of reactions for the thermal atomic layer deposition of Rh on itself. The slab was cut from the crystal at rev-vdW-DF2's lattice (a = 3.811 Å), and is 6.6 Å thick, with its lowest 50% of atoms held. In rev-vdW-DF2's tests of this slab with Cl, CO and an adatom, a finer k-mesh than the energies' moved an energy of adsorption by up to 0.01 eV (0.6%), a wider cell (where the site was the same) by 0.04 eV (2.1%), and more held layers by 0.06 eV (3.0%), where the percentages are of those energies' mean size. The clean slab has no moment in rev-vdW-DF2, but r²SCAN+rVV10 has a magnetic state that is 3 meV an atom lower, which isn't used.", "method": "Plane-wave PAW DFT in our DFT code. rev-vdW-DF2 made the structures and vibrations, from starts that learned potentials proposed, and r²SCAN+rVV10, optB88-vdW and RPBE are single points on those structures. optB88-vdW is close kin to rev-vdW-DF2, so their agreement shows little. RPBE has no dispersion, so it binds large fragments too weakly, to the slab and to each other. A star marks what is adsorbed. Energies are electronic, with no zero-point energy unless they say so. PET-MAD ran with D3 dispersion. The slab is Rh100, with its lowest 50 atoms held, in a cell of 1.57 nm² by 27.5 Å, with a dipole correction. Its k-mesh is 2×2 shifted for structures and 3×3 for energies, which are extrapolated from a Gaussian smearing of 0.2 eV. Each energy had a search for lower electronic states. rev-vdW-DF2's also tested for a magnet, and the other methods have spin only where it found one. In a bond or a structure the slab's atoms are marked (s) and the layer's (l), and z is from the slab's highest atom under the layer alone. Atoms count as bonded within 1.22 times the sum of their covalent radii plus 0.1 Å, and hollows of different stacking aren't told apart. Wavenumbers are with the slab held still, so by the reduced mass the stretch of a bond to one of its atoms is too low, by up to about half where that atom is much the lighter. The layer is held still too, so the stretch of a heavy atom's bond to one of its light atoms can be several times too low. The layer's copies are spectators, and whatever the equation names is added to them. Every structure has that same count, which stay whole on the slab but are arranged anew, and its energy is taken against the layer alone, as its own search arranged it, which needn't be the lowest way. What is added can squeeze the spectators into the rest of a small cell, which can cost more than on a wide face at this coverage. Only a metal atom that is added, bare or in a complex, may bond to spectators, and not if one of its ligands is their like. Any other bond to one counts as another species, and so as another step. Whether such a layer would form, or last at a process's temperature, isn't tested here. Each reactant and product is at its lowest found, in a cell of its own with the whole layer. But Rh(acac)3* was sought by landing the free molecule, so a lower form may lie behind a barrier. A path may pass through such a form, and the values still count from the given one.", "the_layer_alone_in_rev-vdW-DF2": {"copies_by_their_bonds": {"C to 3 Rh": 4}}, "search": "The learned potential PET-MAD began 18 scans and 40 guesses with the bonds half made, tried tops in 64 further arrangements of the spectators, and refined the lowest. DFT tried 3 of its lowest paths, and a lower one may exist. Moves between sites, of the spectators too, are taken to be faster than the step.", "known_errors": ["Against 15 barriers of small molecules on Ru, Rh, Ir and NiAl, derived from measurements (three are those of functionals that match molecular beams, one of them RPBE), the mean absolute error was 0.41 eV (46% of the mean size) in rev-vdW-DF2, 0.50 (55%) in r²SCAN+rVV10, 0.35 (39%) in optB88-vdW and 0.16 (18%) in RPBE. On average rev-vdW-DF2 put the 7 from the gas 0.56 eV (77%) too low, the 5 splittings on the surface 0.29 eV (31%) too low and the 3 recombinations 0.28 eV (22%) too high. In rev-vdW-DF2, 29 differences between them of over 0.2 eV (0.87 on average) were 58% off, and 86% had the right sign. So rev-vdW-DF2 missed our pass mark (0.2 eV and 25%, with differences under 50% off and 85% right in sign). RPBE met it. Trends between faces are barely tested. No measured case had a halogen, a precursor or a large ligand, or was on Mo or a silicide.", "In all 26 whole reactions that were checked against tabulated enthalpies (of metal halides, carbonyls and RuO₄), all four methods put the way from the gaseous precursor to the film too far uphill, by a mean 1.6 to 1.9 eV a molecule (47% to 57% of the mean size). Their spread doesn't show this error, and how it's shared among the steps is unknown.", "That check is of clean faces. Among spectators only two values were checked, water's binding among O on Ru and CO's barrier to burning among O on Rh (with 0.44 of a layer, against the measured 0.5), and the mean absolute error was 0.18 eV (20% of the mean size) in rev-vdW-DF2, 0.33 (37%) in r²SCAN+rVV10, 0.18 (21%) in optB88-vdW and 0.27 (30%) in RPBE. These are too few for a pass.", "A lower arrangement may exist. A fragment that is no step's reactant has seldom had such a start.", "Of 161 random states and tops on covered faces, a search twice as long from another seed found one lower by over 0.1 eV for 29 (18%), by 1.12 eV at most, and only a higher one for 25. It found one for 1 of the 2 that had none.", "In 14 random cases with no spin in the narrower cells, VASP's r²SCAN+rVV10 gave the saddles' heights over their two ends within 0.008 eV of this program's on average (1.0% of their mean size), and 0.04 eV at worst."], "outcome": "The top is a saddle that was converged on DFT's forces, with a negative curvature along its mode. DFT relaxations from its two sides gave the structures before and after it. Those could stop at 0.05 eV/Å, so either may be a shelf and no true minimum.", "top_above_the_reactants_eV": {"covered": {"rev-vdW-DF2": 0.42, "r²SCAN+rVV10": 0.41, "optB88-vdW": 0.54, "RPBE": 0.18, "range": "0.36 eV, 93% of their mean size (0.13 eV without RPBE)"}, "clean": {"rev-vdW-DF2": 0.39, "r²SCAN+rVV10": 0.33, "optB88-vdW": 0.5, "RPBE": 0.5}}, "top_above_the_free_molecule_eV": {"covered": {"rev-vdW-DF2": -1.78, "r²SCAN+rVV10": -2.45, "optB88-vdW": -2.18, "RPBE": 1.86, "range": "4.31 eV, 208% of their mean size (0.67 eV without RPBE)", "signs": "differ, but only by RPBE's"}, "clean": {"rev-vdW-DF2": -2.05, "r²SCAN+rVV10": -2.94, "optB88-vdW": -2.02, "RPBE": 2.06}}, "rise_of_the_top_from_the_clean_face_eV": {"rev-vdW-DF2": 0.27, "r²SCAN+rVV10": 0.49, "optB88-vdW": -0.17, "RPBE": -0.2, "range": "0.69 eV, 244% of their mean size (0.66 eV without RPBE)", "signs": "differ"}, "rates": {"about": "By transition-state theory, at kT/h over the highest in free energy of the top and the two sides, with no tunnelling, diffusion or count of equivalent paths. Where two fragments meet, a constant is per site, and is to be multiplied by both coverages. The adsorbate's atoms vibrate harmonically on a rigid slab, with imaginary modes and those under 50 cm⁻¹ raised to that, which understates the entropy of what is loosely bound. They leave out the layer's own vibrations and the entropy of its arrangements. The products apart have no energy here, so no rise to them is counted.", "°C": [200, 300, 400], "forward": {"rev-vdW-DF2_zero_point_change_to_the_top_eV": -0.14, "rev-vdW-DF2_prefactor_over_the_top_at_300_°C_per_s": "2.5e+13", "log10_rate_constant_per_s": {"rev-vdW-DF2": [10.4, 11.0, 11.4], "r²SCAN+rVV10": [10.6, 11.1, 11.5], "optB88-vdW": [9.2, 10.0, 10.5], "RPBE": [12.9, 13.1, 13.1], "range": [3.7, 3.1, 2.6], "range_without_RPBE": [1.4, 1.1, 1.0]}}, "from_the_gas": {"about": "Of an ideal gas that is trapped at every collision, and then either leaves or takes this step, on 15 sites a nm². It assumes a free way to where the path begins, which may be a ready hole in the layer, so the real chance may be orders of magnitude lower.", "collisions_per_site_and_s_at_10_Pa": [4000.0, 3700.0, 3400.0], "log10_chance_per_collision_if_the_way_in_is_free": {"rev-vdW-DF2": [0.0, 0.0, 0.0], "r²SCAN+rVV10": [0.0, 0.0, 0.0], "optB88-vdW": [0.0, 0.0, 0.0], "RPBE": [-27.3, -24.2, -22.0], "range": [27.3, 24.2, 22.0], "range_without_RPBE": [0.0, 0.0, 0.0]}}}, "in_rev-vdW-DF2": {"apart": {"Rh(acac)3*": "C to 1 Rh (×5); O to 1 Rh (×3)"}, "along_the_path": {"before": {"eV_against_the_top_on_the_structures_mesh": -0.3, "parting_C25–H28_Å": 1.1, "bonded": "C to 1 Rh (×4); O to 1 Rh (×2)"}, "top": {"eV_against_the_top_on_the_structures_mesh": 0.0, "parting_C25–H28_Å": 1.41, "bonded": "C to 1 Rh (×5); O to 1 Rh (×2); H to 2 Rh"}, "after": {"eV_against_the_top_on_the_structures_mesh": -0.43, "parting_C25–H28_Å": 2.26, "bonded": "C to 1 Rh (×5); O to 1 Rh (×2); H to 3 Rh"}}, "at_the_top": {"bonds_to_the_slab_Å": {"C8–Rh(s)": [2.18], "C10–Rh(s)": [2.13], "O15–Rh(s)": [2.14], "C22–Rh(s)": [2.2], "C24–Rh(s)": [2.21], "C25–Rh(s)": [2.25], "H28–Rh(s)": [1.74, 2.01], "O29–Rh(s)": [2.14]}, "own_bonds_Å": {"C2–C6": 1.5, "Rh1–O7": 2.0, "C6–O7": 1.27, "C6–C8": 1.45, "C8–C10": 1.49, "C10–C11": 1.52, "Rh1–O15": 2.06, "C10–O15": 1.4, "C16–C20": 1.5, "Rh1–O21": 2.01, "C20–O21": 1.27, "C20–C22": 1.44, "C22–C24": 1.47, "C24–C25": 1.46, "Rh1–O29": 2.05, "C24–O29": 1.36, "C30–C34": 1.51, "Rh1–O35": 2.0, "C34–O35": 1.28, "C34–C36": 1.4, "C36–C38": 1.4, "C38–C39": 1.51, "Rh1–O43": 2.01, "C38–O43": 1.28}, "bader_charge_e": -0.5, "bader_charges_e": {"Rh1": 1.4, "C2": 0.01, "C6": 0.76, "O7": -1.05, "C8": -0.12, "C10": 0.44, "C11": 0.02, "O15": -0.97, "C16": 0.01, "C20": 0.78, "O21": -1.06, "C22": -0.1, "C24": 0.53, "C25": -0.08, "O29": -1.0, "C30": 0.02, "C34": 0.74, "O35": -1.04, "C36": -0.05, "C38": 0.75, "C39": 0.02, "O43": -1.05}, "work_function_eV": {"the_layer_alone": 4.51, "with_it": 3.63}, "wavenumbers_cm-1": "677i 24i 33 46 58 64 75 82 86 99 107 117 127 161 165 174 183 190 197 209 218 223 226 230 246 252 257 268 277 288 308 313 327 346 367 385 403 421 432 438 454 470 485 515 539 541 572 581 619 633 644 653 680 683 701 768 795 814 839 873 885 916 927 939 943 951 978 980 987 990 995 1003 1012 1017 1018 1045 1053 1060 1146 1154 1168 1192 1214 1243 1256 1326 1327 1335 1340 1346 1347 1383 1386 1389 1395 1400 1400 1407 1411 1412 1420 1422 1427 1457 1460 1483 1495 1512 1542 2765 2877 2888 2890 2923 2955 2956 2956 2958 2987 2990 3011 3013 3014 3023 3030 3056 3056 3076 3115", "to_the_nearest_spectators_Å": ["H14–H(l) 2.42", "O21–H(l) 2.50", "H4–C(l) 2.71"], "structure_Å": "Rh1 0.00 0.00 3.42; C2 -2.75 3.24 3.04; H3 -1.97 4.02 3.05; H4 -3.51 3.49 2.28; H5 -3.24 3.23 4.03; C6 -2.12 1.89 2.81; O7 -1.05 1.70 3.47; C8 -2.83 0.91 2.01; H9 -3.92 1.14 2.03; C10 -2.59 -0.56 2.03; C11 -3.48 -1.37 2.96; H12 -3.26 -1.09 4.01; H13 -4.54 -1.16 2.75; H14 -3.31 -2.45 2.85; O15 -1.24 -0.93 2.07; C16 2.94 -3.08 3.18; H17 2.24 -3.91 3.33; H18 3.52 -2.94 4.10; H19 3.65 -3.33 2.37; C20 2.20 -1.80 2.89; O21 1.07 -1.70 3.47; C22 2.85 -0.79 2.12; H23 3.95 -0.93 2.13; C24 2.49 0.64 2.05; C25 3.47 1.67 2.38; H26 4.38 1.32 2.89; H27 3.02 2.56 2.83; H28 4.11 2.39 1.35; O29 1.18 1.00 2.07; C30 -1.81 -1.50 6.98; H31 -1.62 -1.31 8.04; H32 -1.70 -2.58 6.78; H33 -2.84 -1.23 6.73; C34 -0.86 -0.74 6.09; O35 -1.13 -0.85 4.84; C36 0.19 -0.01 6.66; H37 0.25 -0.01 7.75; C38 1.18 0.73 5.98; C39 2.23 1.47 6.77; H40 3.23 1.16 6.43; H41 2.13 1.31 7.84; H42 2.14 2.55 6.55; O43 1.30 0.85 4.71; Rh(s) -1.98 1.38 0.06; Rh(s) -3.26 -1.02 0.06; Rh(s) -0.61 -1.03 0.03; Rh(s) 2.15 -1.12 0.05; Rh(s) 3.43 1.30 0.17; Rh(s) 4.79 3.66 -0.05; Rh(s) 0.72 1.30 0.01; H(l) -3.51 -4.84 2.59; H(l) 0.29 -3.61 2.06; C(l) -6.21 3.68 2.17"}}, "notes": ["In RPBE the reactant lies above the free molecule at this structure, so barriers and rates from that state mean little there."], "doubts": ["The barrier to getting through the layer from the gas has no estimate here, and may be what limits this step."], "run_times": ["a search for a fragment's layers with the learned potential PET-MAD (200 atoms): 8,396 s on 16 vCPUs (Intel Xeon).", "anneals by molecular dynamics, and relaxations with a learned potential, and not DFT (116 atoms): 115 s on one shared H100.", "relaxations with a learned potential, and not DFT (116 atoms): 1 s on one shared H100.", "rev-vdW-DF2 relaxation of a slab in our DFT code, 5 runs (116 atoms): 98 to 1,399 s each on 16 vCPUs (AMD EPYC, Intel Xeon).", "rev-vdW-DF2 single point on a slab in our DFT code, with a search for lower electronic states, 4 runs (116 to 159 atoms): 145 to 1,158 s each on 16 vCPUs (AMD EPYC, Intel Xeon).", "a search for a fragment's poses with the learned potential PET-MAD (143 atoms): 920 s on 16 vCPUs (AMD EPYC).", "a search for a step's saddles with the learned potential PET-MAD, 2 runs (143 to 159 atoms): 905 to 2,731 s each on 16 vCPUs (AMD EPYC).", "a search for a fragment's poses among spectators with the learned potential PET-MAD (159 atoms): 1,014 s on 16 vCPUs (Intel Xeon).", "rev-vdW-DF2 search for a saddle and its ends in our DFT code, with the learned potential PET-MAD choosing the steps (159 atoms): 7,594 s on 16 vCPUs (Intel Xeon).", "r²SCAN+rVV10 single point on a slab in our DFT code, with a search for lower electronic states, 2 runs (116 to 159 atoms): 540 to 899 s each on 16 vCPUs (AMD EPYC, Intel Xeon).", "optB88-vdW single point on a slab in our DFT code, with a search for lower electronic states, 2 runs (116 to 159 atoms): 199 to 207 s each on 16 vCPUs (AMD EPYC, Intel Xeon).", "RPBE single point on a slab in our DFT code, with a search for lower electronic states, 2 runs (116 to 159 atoms): 115 to 217 s each on 16 vCPUs (AMD EPYC).", "rev-vdW-DF2 force constants of an adsorbate by finite differences in our DFT code, 8 runs (159 atoms): 1,595 to 4,510 s each on 16 vCPUs (AMD EPYC, Intel Xeon)."]}